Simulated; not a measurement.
{"formula": "CsRbGa2Br8", "space_group": "R-3", "property": "orbital make-up of the electronic states", "method": {"name": "r²SCAN+rVV10, with Löwdin's projections of the states", "program": "our DFT code", "known_error": "In our tests on 61 crystals, our DFT code and VASP agreed within 0.05 eV on a centre and 1 point on a share nine times in ten, but another choice of orbitals often changes a share by 10 to 60% of itself, and typically moves a centre by 0.1 eV, or by 0.3 for an early metal's d and 0.7 for a metal's p."}, "notes": ["Our DFT code projects the states on free atoms' orbitals, made orthogonal by Löwdin's method, and our own script averages over energy, so counts and shares are approximate.", "A shell's centre is the mean energy of the middle 80% of its filled states, over all its element's atoms, and its marks are the means around their 10% and 90% points. Its count includes its share of the bonds, so a formally empty shell has one too.", "Energies are from the valence-band top, and states are counted down to −17 eV. A shell may have gaps between its marks, so its centre is a mean and needn't be a level. Weight in a distant band can pull a mark far out, and the centre too.", "The shares of the highest filled and the lowest empty state are means over any states that are degenerate with them. Those within 0.3 eV can differ, since a flatter band nearby can outweigh that state.", "The rest of the states lies in shells that aren't named, such as most elements' outer s, or in no orbital, as between the atoms. At the lowest empty state it is so large that the named shells are a poor description. Most metals' empty p shells aren't projected on, so their neighbours' counts and shares take in part of that weight.", "The empty d shell of Cs isn't projected on, so the other atoms' shares take in part of that weight.", "These states are calculated without spin–orbit coupling, which would split Br 4p, Cs 5p and Rb 4p.", "The remaining notes are on the crystal's structure and ground state.", "The gap of a halide in r²SCAN+rVV10 is typically 25 to 35% too narrow, by our tests."], "structure": {"cell": {"a": 7.118, "c": 29.644}, "sites": [["Cs", "3a", 0, 0, 0], ["Rb", "3b", 0, 0, 0.5], ["Ga", "6c", 0, 0, 0.2582], ["Br", "6c", 0, 0, 0.3369], ["Br", "18f", -0.0047, 0.3994, 0.4355]], "relaxed_in": "r²SCAN+rVV10", "starting_structure": "a calculated one from the Alexandria database"}, "values": {"filled_shells": {"Cs 5p": {"electrons_per_atom": 6.0, "centre_eV": -6.21, "lower_mark_eV": -6.2, "upper_mark_eV": -6.2}, "Rb 4p": {"electrons_per_atom": 6.0, "centre_eV": -8.96, "lower_mark_eV": -9.0, "upper_mark_eV": -8.9}, "Ga 4s": {"electrons_per_atom": 0.9, "centre_eV": -6.74, "lower_mark_eV": -14.0, "upper_mark_eV": -5.0}, "Ga 4p": {"electrons_per_atom": 1.6, "centre_eV": null, "lower_mark_eV": null, "upper_mark_eV": -1.9}, "Br 4p": {"electrons_per_atom": 5.4, "centre_eV": -1.06, "lower_mark_eV": -3.0, "upper_mark_eV": -0.1}}, "shares_within_0.3_eV_of_the_valence_band_top_percent": {"Br 4p": 99, "the rest": 1}, "shares_within_0.3_eV_of_the_conduction_band_bottom_percent": {"Ga 4s": 37, "Br 4p": 33, "the rest": 30}, "shares_of_the_highest_filled_state_percent": {"Br 4p": 99, "the rest": 1}, "shares_of_the_lowest_empty_state_percent": {"Ga 4s": 32, "Br 4p": 27, "the rest": 41}}, "ground_state": {"method": "r²SCAN+rVV10", "program": "our DFT code", "energy_above_hull_meV_per_atom": 11, "magnetic_order": "none"}, "notes_on_the_results": {"notes": ["Part of Ga 4p lies far down, among the s bands, which pull its lower mark down to −13.7 eV, and can pull its centre too, which comes out at −5.65 eV, so neither is given as a value.", "The highest energy at which Cs 5p holds most of the states is −6.14 eV, and the next band begins 0.90 eV above that. The highest energy at which Rb 4p holds most of the states is −8.94 eV, and the next band begins 2.65 eV above that."]}, "run_times": {"this_property": ["Our DFT code, r²SCAN+rVV10 single point with density of states (12 atoms, 4×4×4 k-mesh, 9×9×9 k-mesh for the density of states): 24 s on 16 vCPUs (AMD EPYC)."]}}